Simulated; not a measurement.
{"formula": "Pb4FeSb6S14", "space_group": "P2_1/c", "property": "the elastic constants, and the bulk, shear and Young's moduli", "method": {"name": "small strains, starting from the crystal as relaxed in BLYP", "program": "our DFT code", "run_in": "BLYP", "as_run": ["Our DFT code strained the relaxed crystal, in BLYP."], "in_general": "The cell is strained slightly along each independent direction, its atoms are relaxed, and the elastic constants are read from the stresses, in the ground state's own method and magnetic order. The moduli are Hill's means for a dense polycrystal at 0 K. They say how a perfect crystal gives at first, and nothing of when it yields or breaks. Our DFT code, VASP or ABINIT gives the forces and stresses, and our own scripts fit the constants to them. Outside our DFT code they also relax the atoms, and they correct VASP's stress for its cutoff."}, "notes": ["Our DFT code strained the relaxed crystal, in BLYP."], "structure": {"cell": {"a": 4.311, "b": 20.226, "c": 16.594, "beta": 94.06}, "sites": [["Pb", "4e", 0.0796, 0.1423, 0.1822], ["Pb", "4e", 0.1281, 0.2522, 0.4197], ["Fe", "2a", 0, 0, 0], ["Sb", "4e", 0.2555, 0.6645, 0.8882], ["Sb", "4e", 0.2994, 0.5654, 0.113], ["Sb", "4e", 0.3587, 0.0475, 0.8183], ["S", "4e", 0.0205, 0.5942, 0.5884], ["S", "4e", 0.063, 0.0127, 0.2858], ["S", "4e", 0.1126, 0.114, 0.489], ["S", "4e", 0.186, 0.2032, 0.7026], ["S", "4e", 0.3298, 0.7286, 0.4642], ["S", "4e", 0.3801, 0.6689, 0.1931], ["S", "4e", 0.4387, 0.5504, 0.4077]], "relaxed_in": "BLYP", "starting_structure": "a measured one from the Crystallography Open Database"}, "values": {"bulk_modulus_in_GPa": 10, "shear_modulus_in_GPa": 7, "Young's_modulus_in_GPa": 17}, "notes_on_the_results": {"notes": ["Elastic constants in GPa (atoms relaxed under strains of about 1%, x along a and y in the plane of a and b): C₁₁ = 19.5, C₁₂ = 6.1, C₁₃ = 10.4, C₂₂ = 16.2, C₂₃ = 4.7, C₃₃ = 17.6, C₄₄ = 10.3, C₅₅ = 11.0, C₆₆ = 5.9, C₁₅ = 0.6, C₂₅ = −2.5, C₃₅ = −0.2, C₄₆ = −0.9.", "A polycrystal, by Hill's mean: bulk modulus 10.4 GPa, shear modulus 7.0 GPa, Young's modulus 17.2 GPa, Poisson's ratio 0.23."]}, "run_times": {"this_calculation": ["Our DFT code, BLYP relaxation in a fixed cell for the elastic constants, 9 runs (50 atoms, 99 k-points, spin-polarised): from 5.8 min (1 step) to 43 min (12 steps) on 32 vCPUs, summing to 4.4 h.", "Our DFT code, BLYP single point for the elastic constants (50 atoms, 99 k-points, spin-polarised): 5.7 min on 32 vCPUs (AMD EPYC).", "Together these used 144 vCPU-hours."]}}